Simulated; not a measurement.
{"formula": "CrVO4", "space_group": "P2_1", "property": "refractive index and optical absorption", "method": {"name": "r²SCAN+U by independent particles, moved to HSE06's gap, without excitons, local fields, phonons or spin–orbit coupling", "program": "dft", "known_error": "We have no test on magnets, and in our tests on 54 other crystals with direct gaps over 1.2 eV, it missed the refractive index measured below the gap by 3% on average."}, "notes": ["The onsets share the error of HSE06's gap. In our tests on 44 magnetic insulators of 3d metals, HSE06 missed the measured gap, mostly an edge of absorption, by 0.7 eV on average, and was usually too wide.", "Coordinates of k are in the reciprocal axes of the conventional cell.", "The remaining notes are on the crystal's structure and ground state.", "In our tests on oxides, the gap in r²SCAN with a U missed measured ones by 0.5 eV on average, and was about as often too wide as too narrow.", "r²SCAN+U can choose the wrong magnetic order, or give one to a crystal that really has none."], "caution": "Some of these results are doubtful; see the notes after them.", "values": {"refractive_index_at_long_wavelengths": 2.68, "electronic_permittivity": 7.16, "refractive_index_at_589_nm": 3.09, "refractive_index_at_589_nm_by_polarisation": {"along b": 2.91, "at 7° from c": 2.92, "nearly perpendicular to the bc plane": 3.42}, "birefringence_at_long_wavelengths": 0.284, "birefringence_at_589_nm": 0.504, "abbe_number": null, "onset_of_direct_absorption_at_1_per_μm_eV": 2.16, "onset_above_band_gap_eV": 0.16, "onset_of_direct_absorption_at_10_per_μm_eV": 2.43, "direct_absorption_at_589_nm_per_μm": 0, "efficiency_of_an_ideal_solar_cell_0.5_μm_thick_by_direct_absorption_percent": 17.3}, "structure": {"cell": {"a": 5.339, "b": 4.575, "c": 5.394, "beta": 114.93}, "sites": [["Cr", "2a", 0.0006, 0, 0.25], ["V", "2a", 0.4757, 0.4477, 0.2393], ["O", "2a", 0.1694, 0.6849, 0.1179], ["O", "2a", 0.1693, 0.8158, 0.614], ["O", "2a", 0.3548, 0.1961, 0.4116], ["O", "2a", 0.357, 0.2933, 0.9186]], "relaxed_in": "r²SCAN+U (U = 1 eV on Cr and 1 eV on V)", "starting_structure": "a calculated one from the Alexandria database"}, "ground_state": {"method": "r²SCAN+U", "program": "dft", "energy_above_hull_meV_per_atom": 37, "magnetic_order": "ferromagnetic"}, "notes_on_the_results": {"notes": ["Every transition is moved up by 1.15 eV, which makes the least direct gap 2.12 eV, as in HSE06. The band gap in HSE06 is 2.01 eV, and without phonons nothing is absorbed between the two.", "The transition across r²SCAN+U's least direct gap, at a point near k = (0.38, 0.02, 0.1), is weak: its Kane energy 2|p|²/m is 0.04 eV, as a mean over polarisations. The first transition at that point whose mean Kane energy is 1 eV or more lies 2.47 eV higher.", "Some polarisation reaches 1 per μm at 2.12 eV, and at 2.31 eV all of them do, a spread of 0.19 eV. The first polarisation lies perpendicular to the bc plane and the last at 4° from c, 87° apart.", "Up to 9 eV, the mean ε₂, smoothed by 0.1 eV, has peaks of 5.2 at 3.3 eV, 8.5 at 4.8 eV and 7.1 at 8.3 eV.", "The mean index rises by 0.3786 from 656 to 486 nm, for an Abbe number of 5.5, which doesn't count, since the crystal absorbs at or near those wavelengths.", "Sunlight (AM1.5G) offers 14.4 mA/cm² above the band gap of 2.01 eV, of which a film 500 nm thick on a mirror, with no reflection at its front, absorbs 11.1 by direct transitions. With only the radiative loss of a perfect absorber with that gap, a film's efficiency would be 17.3%. That is as uncertain as the absorption near the edge.", "The shift exceeds the gap that it corrects, so the strength of the absorption near the edge is uncertain. Where that absorption is strong, the index is uncertain too, even at long wavelengths. In a magnet one shift for all transitions is crude, and those within an ion's own shell, which colour many such crystals, are missing.", "The remaining notes are on the crystal's structure and ground state.", "The crystal's relaxation began in space group P2_1/c with 12 atoms in the primitive cell, and didn't keep that symmetry.", "The crystal lies 37 meV per atom above another structure of this formula, a measured one (COD 1537316) in space group Cmcm.", "The gap depends on the magnetic order: on the k-points of the final runs in r²SCAN+U, an order with opposed spins at +14.2 meV per Cr has a gap about 0.5 eV wider than the given order's."]}, "run_times": {"this_property": ["HSE06 single point with band energies (12 atoms, 64 k-points, bands at 4 k-points, spin-polarised): 40 s on 16 vCPUs (AMD EPYC).", "r²SCAN+U single point with independent-particle optics (12 atoms, 320 k-points, 80-point k-mesh for the optics, 104 bands, k·p interpolation between the k-points, spin-polarised): 36 s on 16 vCPUs (AMD EPYC).", "r²SCAN+U single point with independent-particle optics (12 atoms, 320 k-points, 1 k-point for the optics, 36 empty bands, spin-polarised): 50 s on 16 vCPUs (AMD EPYC).", "Together these used 34 vCPU-minutes."]}}